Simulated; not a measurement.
{"material": "amorphous Al₀.₈Sc₀.₂O₁.₅ on Si", "family": "amorphous insulators on silicon, germanium and other cubic channels", "design": {"channel": "Si", "host": "Al", "guest": "Sc", "share": 0.2, "nitrogen": 0}, "what": "one periodic stack of amorphous Al₀.₈Sc₀.₂O₁.₅ and Si(001), with two interfaces", "formula": "Al43Sc11O97Si88", "method": "A stack is periodic, with two abrupt interfaces on Si(001), and has no native oxide, interlayer, hydrogen or fixed charge. The insulator has just enough extra anions to take the electrons of the faces' cut bonds. The insulator was melted and quenched between the faces by the learned potential PET-MAD, with every mass set to 25 u, under restraints that keep the channel whole, its back bonds free of anions, the anions apart and the film unpolarised. Then r²SCAN relaxed it for up to about eight steps at one k-point, with the channel's inner planes held, and lined up the two sides by the potentials at their atoms. The insulator's edges are medians over 6 cells of the glass alone, which PET-MAD quenched and r²SCAN relaxed. They are from PBE0 with 1/ε∞ of exact exchange, in one snapshot of PET-MAD's zero-point and 300 K vibrations. The channel's edges are HSE06's at r²SCAN's lattice, with the valence edge raised as spin–orbit coupling raises r²SCAN's. The code is our DFT code, but for the channel's lattice and spin–orbit shift and the glass's ε∞, which are VASP's.", "check_against_measurements": {"summary": "This method failed its check, against internal photoemission from one group on 12 channels and photoemission from seven groups on silicon. Between channels, a change in the insulator's conduction edge over the channel's valence edge was 0.68 eV off (root mean square), where 0.5 was allowed and predicting no change gives 0.70. A change of insulator was 0.69 eV off for electrons, against 0.64, and 0.87 for holes, against 0.92. Without silica, both were about twice as far off as predicting no change. Against internal photoemission, the conduction edges of insulators other than silica lay 0.5 eV too low on silicon, on average, and 0.5 eV too high on germanium. Barriers for holes were 0.7 eV too high on average, and Al₂O₃'s and HfO₂'s on silicon 0.9 to 2.3 eV too high. Nine of the alloy channels weren't compared, SiGe among them. The channel's gap, which the barrier for electrons subtracts, is unchecked, as are the density, the permittivity and the bonds.", "properties": {}}, "caveats": ["The potential feels no long-range field, and it sets where the ions near the interface end up, and so the interface's dipole. Melting eight pairs again in r²SCAN moved their mean barriers by up to 0.7 eV, and the standard errors leave that out.", "A stack has a gap if r²SCAN gives it over 0.3 eV at its one k-point. The others are averaged in, and the mean is unsound if they are the majority.", "By our own rule, a cell is partly crystallised if its cations' strongest Bragg peak is over half a perfect crystal's. Glassy ones have 0.15 to 0.4 of it, and some lie between.", "The hybrid's gaps of these glasses can miss those of real films by about 2 eV either way. Silica's is 9.9 eV against a measured 8.9 (Afanas'ev and Stesmans, 2000)."], "why_null": "On silicon, melts by this potential put the conduction edges of Al₂O₃, AlN and ZrO₂ 0.9 to 1.7 eV below those from internal photoemission, so such melts' barriers are left null where the cations are mostly Al or mostly Zr.", "against_photoemission": "This very pair wasn't compared. In the check's Al₂O₃ on Si, the insulator's conduction edge over the channel's valence edge is 1.37 eV below the median of 4 series of measurements (whose values span 0.6 eV), and the barrier for holes is 1.87 eV above the median of 6 series of measurements (whose values span 1.0 eV). This design may miss by another amount.", "this_stack": {"electron_barrier_ev": null, "hole_barrier_ev": null, "r2scan_gap_at_one_k_point_ev": 1.283}, "mean_of_all_stacks": {"electron_barrier_ev": null, "hole_barrier_ev": null, "percent_with_a_gap": 70.0}, "partly_crystallised": false, "strongest_bragg_peak_of_the_cations": 0.249, "mean_atom_of_the_channel_faces": {"bonds_to_insulator_anions": 2.0, "bonds_to_insulator_cations": 0.0, "bonds_along_the_face": 0.0, "share_with_under_four_bonds": 0.0}, "largest_force_left_ev_angstrom": 0.078, "quench_ps": 14.4, "structure_from_learned_potential": {"lattice_angstrom": [[10.88, 0.0, 0.0], [0.0, 10.88, 0.0], [0.0, 0.0, 30.564]], "sites_fractional": [["Si", 0.0216, 0.033, 0.4523], ["Si", 0.2339, 0.2353, 0.4462], ["Si", 0.009, 0.5194, 0.4481], ["Si", 0.2287, 0.7179, 0.44], ["Si", 0.5286, 0.0282, 0.4484], ["Si", 0.7333, 0.2367, 0.4413], ["Si", 0.5263, 0.5271, 0.4415], ["Si", 0.7291, 0.7363, 0.4419], ["Si", 0.1184, 0.3737, 0.4036], ["Si", 0.3757, 0.1247, 0.4033], ["Si", 0.1213, 0.8792, 0.4054], ["Si", 0.3758, 0.6206, 0.3975], ["Si", 0.626, 0.3781, 0.3983], ["Si", 0.877, 0.1221, 0.4018], ["Si", 0.6231, 0.8816, 0.4008], ["Si", 0.8713, 0.6233, 0.4008], ["Si", 0.9983, 0.2502, 0.357], ["Si", 0.2505, 0.9981, 0.3583], ["Si", 0.9989, 0.7534, 0.3579], ["Si", 0.2461, 0.4943, 0.3563], ["Si", 0.4968, 0.2505, 0.3565], ["Si", 0.7525, 0.9996, 0.3561], ["Si", 0.4992, 0.7537, 0.3559], ["Si", 0.7523, 0.4996, 0.3548], ["Si", 0.125, 0.125, 0.3115], ["Si", 0.375, 0.375, 0.3115], ["Si", 0.125, 0.625, 0.3115], ["Si", 0.375, 0.875, 0.3115], ["Si", 0.625, 0.125, 0.3115], ["Si", 0.875, 0.375, 0.3115], ["Si", 0.625, 0.625, 0.3115], ["Si", 0.875, 0.875, 0.3115], ["Si", 0.0, 0.0, 0.267], ["Si", 0.25, 0.25, 0.267], ["Si", 0.0, 0.5, 0.267], ["Si", 0.25, 0.75, 0.267], ["Si", 0.5, 0.0, 0.267], ["Si", 0.75, 0.25, 0.267], ["Si", 0.5, 0.5, 0.267], ["Si", 0.75, 0.75, 0.267], ["Si", 0.125, 0.375, 0.2225], ["Si", 0.375, 0.125, 0.2225], ["Si", 0.125, 0.875, 0.2225], ["Si", 0.375, 0.625, 0.2225], ["Si", 0.625, 0.375, 0.2225], ["Si", 0.875, 0.125, 0.2225], ["Si", 0.625, 0.875, 0.2225], ["Si", 0.875, 0.625, 0.2225], ["Si", 0.0, 0.25, 0.178], ["Si", 0.25, 0.0, 0.178], ["Si", 0.0, 0.75, 0.178], ["Si", 0.25, 0.5, 0.178], ["Si", 0.5, 0.25, 0.178], ["Si", 0.75, 0.0, 0.178], ["Si", 0.5, 0.75, 0.178], ["Si", 0.75, 0.5, 0.178], ["Si", 0.125, 0.125, 0.1335], ["Si", 0.375, 0.375, 0.1335], ["Si", 0.125, 0.625, 0.1335], ["Si", 0.375, 0.875, 0.1335], ["Si", 0.625, 0.125, 0.1335], ["Si", 0.875, 0.375, 0.1335], ["Si", 0.625, 0.625, 0.1335], ["Si", 0.875, 0.875, 0.1335], ["Si", 0.9988, 0.0019, 0.088], ["Si", 0.2511, 0.2481, 0.0886], ["Si", 0.0049, 0.4962, 0.086], ["Si", 0.2539, 0.744, 0.088], ["Si", 0.5058, 0.9984, 0.0875], ["Si", 0.7554, 0.2482, 0.0862], ["Si", 0.4997, 0.5049, 0.0895], ["Si", 0.7474, 0.7527, 0.0894], ["Si", 0.1394, 0.3724, 0.0391], ["Si", 0.3797, 0.1243, 0.0445], ["Si", 0.1205, 0.8644, 0.0466], ["Si", 0.3873, 0.6311, 0.0404], ["Si", 0.6294, 0.3853, 0.0467], ["Si", 0.884, 0.1275, 0.0377], ["Si", 0.6377, 0.8833, 0.0407], ["Si", 0.8701, 0.6255, 0.0464], ["Si", 0.0393, 0.2261, 0.9919], ["Si", 0.2372, 0.9996, 0.006], ["Si", 0.9785, 0.7563, 0.0009], ["Si", 0.2973, 0.4746, 0.997], ["Si", 0.5027, 0.2654, 0.0042], ["Si", 0.7878, 0.9778, 0.9916], ["Si", 0.5283, 0.7487, 0.9944], ["Si", 0.727, 0.53, 0.9995], ["Sc", 0.1656, 0.1155, 0.9169], ["O", 0.7712, 0.4834, 0.952], ["O", 0.4989, 0.3507, 0.5629], ["Al", 0.6203, 0.3841, 0.7652], ["Al", 0.0229, 0.8047, 0.7174], ["O", 0.4844, 0.4714, 0.4877], ["Al", 0.6804, 0.5546, 0.681], ["Al", 0.1003, 0.7452, 0.8488], ["O", 0.2625, 0.5083, 0.7161], ["Al", 0.4293, 0.1016, 0.6746], ["O", 0.4947, 0.899, 0.5779], ["Al", 0.5823, 0.2625, 0.6042], ["O", 0.0528, 0.2854, 0.7449], ["O", 0.1096, 0.5277, 0.6384], ["Al", 0.5978, 0.7407, 0.791], ["Al", 0.4901, 0.6175, 0.6257], ["O", 0.9697, 0.9963, 0.5019], ["O", 0.5258, 0.5093, 0.6715], ["Al", 0.3534, 0.2952, 0.5401], ["O", 0.177, 0.7496, 0.9015], ["O", 0.1293, 0.1342, 0.4622], ["O", 0.6935, 0.7037, 0.8914], ["O", 0.7407, 0.2916, 0.7888], ["Al", 0.5565, 0.8255, 0.8901], ["O", 0.5412, 0.9966, 0.6939], ["Sc", 0.8177, 0.751, 0.6387], ["O", 0.5003, 0.2346, 0.6515], ["O", 0.1411, 0.1084, 0.9882], ["Al", 0.3548, 0.8643, 0.6184], ["Al", 0.81, 0.3035, 0.8435], ["Al", 0.9553, 0.5058, 0.8457], ["O", 0.8901, 0.8677, 0.982], ["O", 0.8049, 0.3065, 0.4792], ["O", 0.8429, 0.9013, 0.8437], ["Al", 0.6437, 0.1398, 0.9205], ["Al", 0.2223, 0.0125, 0.8238], ["O", 0.6151, 0.1119, 0.5794], ["O", 0.1217, 0.6185, 0.4542], ["Sc", 0.39, 0.3867, 0.6857], ["O", 0.0974, 0.0717, 0.6824], ["O", 0.7216, 0.4722, 0.5413], ["O", 0.2665, 0.9441, 0.9575], ["Sc", 0.1314, 0.4616, 0.7582], ["Sc", 0.2299, 0.169, 0.6122], ["Al", 0.9858, 0.598, 0.5489], ["Al", 0.7728, 0.5241, 0.5949], ["O", 0.2981, 0.2351, 0.9066], ["O", 0.0343, 0.6423, 0.7136], ["O", 0.2428, 0.357, 0.7989], ["O", 0.2079, 0.6762, 0.8145], ["O", 0.7912, 0.7941, 0.4849], ["O", 0.8466, 0.1601, 0.7109], ["O", 0.9748, 0.325, 0.8339], ["Sc", 0.8558, 0.6228, 0.7508], ["O", 0.2379, 0.3446, 0.5765], ["O", 0.7206, 0.7124, 0.6964], ["O", 0.9288, 0.833, 0.7618], ["O", 0.3381, 0.9086, 0.7974], ["Al", 0.4321, 0.3652, 0.9128], ["Al", 0.4203, 0.1205, 0.8752], ["O", 0.4104, 0.3721, 0.9745], ["Al", 0.8975, 0.853, 0.5201], ["Al", 0.0885, 0.9394, 0.6431], ["Al", 0.957, 0.9405, 0.8041], ["O", 0.8391, 0.5317, 0.6562], ["O", 0.1345, 0.1552, 0.8493], ["O", 0.3427, 0.4449, 0.8719], ["Al", 0.1288, 0.6061, 0.926], ["O", 0.8635, 0.6669, 0.5795], ["Al", 0.3971, 0.2972, 0.7918], ["O", 0.4611, 0.7676, 0.6516], ["O", 0.5189, 0.4029, 0.8111], ["O", 0.8434, 0.0952, 0.6187], ["O", 0.0925, 0.9032, 0.8346], ["Sc", 0.4516, 0.7811, 0.5306], ["Al", 0.9959, 0.2007, 0.6986], ["Al", 0.9401, 0.068, 0.5659], ["O", 0.2956, 0.0001, 0.8795], ["O", 0.3385, 0.0235, 0.6345], ["O", 0.5545, 0.012, 0.8894], ["O", 0.0373, 0.2447, 0.939], ["O", 0.6587, 0.6145, 0.6213], ["O", 0.9047, 0.0988, 0.7977], ["Al", 0.2179, 0.4936, 0.5967], ["O", 0.6296, 0.1369, 0.4595], ["Al", 0.589, 0.8391, 0.6856], ["Al", 0.7826, 0.1504, 0.761], ["O", 0.492, 0.973, 0.4973], ["O", 0.7474, 0.181, 0.8741], ["Al", 0.8587, 0.3733, 0.5269], ["O", 0.9644, 0.8482, 0.6637], ["Al", 0.5596, 0.4866, 0.5373], ["O", 0.2987, 0.8056, 0.5656], ["O", 0.0271, 0.7569, 0.5268], ["O", 0.7437, 0.6763, 0.7998], ["Al", 0.972, 0.4567, 0.6397], ["Al", 0.8552, 0.2514, 0.6129], ["Al", 0.4686, 0.5183, 0.8465], ["O", 0.3015, 0.298, 0.4869], ["O", 0.9579, 0.497, 0.4999], ["O", 0.4951, 0.6212, 0.5615], ["O", 0.9052, 0.2296, 0.556], ["O", 0.9495, 0.6779, 0.8554], ["O", 0.0833, 0.5012, 0.8834], ["O", 0.4721, 0.6472, 0.8096], ["O", 0.2685, 0.2645, 0.6626], ["O", 0.6571, 0.0597, 0.7787], ["O", 0.1716, 0.8583, 0.7209], ["Al", 0.486, 0.0417, 0.5522], ["Al", 0.7036, 0.5385, 0.9041], ["O", 0.5495, 0.493, 0.8971], ["O", 0.152, 0.5847, 0.5547], ["Al", 0.3458, 0.7559, 0.8184], ["O", 0.7433, 0.0253, 0.9447], ["O", 0.4889, 0.8077, 0.9466], ["O", 0.5211, 0.2384, 0.8955], ["O", 0.4, 0.1497, 0.8176], ["O", 0.7994, 0.4621, 0.863], ["O", 0.8309, 0.937, 0.5632], ["Al", 0.0448, 0.1994, 0.7985], ["O", 0.4037, 0.7789, 0.8736], ["O", 0.9722, 0.5275, 0.7877], ["O", 0.6247, 0.6355, 0.9852], ["O", 0.5473, 0.8162, 0.7444], ["O", 0.3623, 0.1419, 0.5575], ["Al", 0.1867, 0.7339, 0.5349], ["O", 0.7225, 0.3425, 0.6132], ["O", 0.4814, 0.3134, 0.7406], ["O", 0.2017, 0.8194, 0.6389], ["O", 0.3337, 0.5615, 0.6275], ["O", 0.2476, 0.5292, 0.9518], ["O", 0.9737, 0.2982, 0.6504], ["O", 0.1346, 0.0663, 0.7758], ["O", 0.6919, 0.8828, 0.6391], ["O", 0.6144, 0.6455, 0.458], ["O", 0.5928, 0.1939, 0.9723], ["Al", 0.3066, 0.8517, 0.9122], ["Al", 0.7214, 0.0001, 0.6027], ["Sc", 0.4837, 0.992, 0.7603], ["Sc", 0.7029, 0.0189, 0.8402], ["Sc", 0.2055, 0.651, 0.6772], ["O", 0.3458, 0.08, 0.725], ["O", 0.6074, 0.8525, 0.8333], ["O", 0.0798, 0.036, 0.5945], ["O", 0.7064, 0.4927, 0.7351], ["Al", 0.8009, 0.7466, 0.8492], ["O", 0.0264, 0.6647, 0.9636], ["Al", 0.1984, 0.0161, 0.7261], ["O", 0.9291, 0.4516, 0.5808], ["O", 0.2878, 0.7499, 0.4884], ["Sc", 0.1837, 0.3487, 0.8643]]}, "structure_after_r2scan": {"lattice_angstrom": [[10.88, 0.0, 0.0], [0.0, 10.88, 0.0], [0.0, 0.0, 30.564]], "sites_fractional": [["Si", 0.0231, 0.0319, 0.4519], ["Si", 0.2341, 0.2327, 0.4455], ["Si", 0.01, 0.5191, 0.4481], ["Si", 0.2282, 0.7175, 0.4404], ["Si", 0.5282, 0.0256, 0.4484], ["Si", 0.7318, 0.2336, 0.4419], ["Si", 0.5246, 0.5258, 0.4416], ["Si", 0.728, 0.7341, 0.4421], ["Si", 0.1183, 0.3723, 0.4039], ["Si", 0.3759, 0.1225, 0.4032], ["Si", 0.1211, 0.8779, 0.4055], ["Si", 0.375, 0.6204, 0.3978], ["Si", 0.6253, 0.3766, 0.3991], ["Si", 0.8768, 0.1213, 0.4023], ["Si", 0.6235, 0.8803, 0.401], ["Si", 0.8708, 0.6219, 0.4013], ["Si", 0.9977, 0.2493, 0.3568], ["Si", 0.25, 0.9974, 0.3579], ["Si", 0.9984, 0.7519, 0.3578], ["Si", 0.2452, 0.4941, 0.3562], ["Si", 0.4969, 0.2496, 0.3565], ["Si", 0.7524, 0.9994, 0.3561], ["Si", 0.4992, 0.7531, 0.3558], ["Si", 0.7512, 0.4981, 0.355], ["Si", 0.125, 0.125, 0.3115], ["Si", 0.375, 0.375, 0.3115], ["Si", 0.125, 0.625, 0.3115], ["Si", 0.375, 0.875, 0.3115], ["Si", 0.625, 0.125, 0.3115], ["Si", 0.875, 0.375, 0.3115], ["Si", 0.625, 0.625, 0.3115], ["Si", 0.875, 0.875, 0.3115], ["Si", 0.0, 0.0, 0.267], ["Si", 0.25, 0.25, 0.267], ["Si", 0.0, 0.5, 0.267], ["Si", 0.25, 0.75, 0.267], ["Si", 0.5, 0.0, 0.267], ["Si", 0.75, 0.25, 0.267], ["Si", 0.5, 0.5, 0.267], ["Si", 0.75, 0.75, 0.267], ["Si", 0.125, 0.375, 0.2225], ["Si", 0.375, 0.125, 0.2225], ["Si", 0.125, 0.875, 0.2225], ["Si", 0.375, 0.625, 0.2225], ["Si", 0.625, 0.375, 0.2225], ["Si", 0.875, 0.125, 0.2225], ["Si", 0.625, 0.875, 0.2225], ["Si", 0.875, 0.625, 0.2225], ["Si", 0.0, 0.25, 0.178], ["Si", 0.25, 0.0, 0.178], ["Si", 0.0, 0.75, 0.178], ["Si", 0.25, 0.5, 0.178], ["Si", 0.5, 0.25, 0.178], ["Si", 0.75, 0.0, 0.178], ["Si", 0.5, 0.75, 0.178], ["Si", 0.75, 0.5, 0.178], ["Si", 0.125, 0.125, 0.1335], ["Si", 0.375, 0.375, 0.1335], ["Si", 0.125, 0.625, 0.1335], ["Si", 0.375, 0.875, 0.1335], ["Si", 0.625, 0.125, 0.1335], ["Si", 0.875, 0.375, 0.1335], ["Si", 0.625, 0.625, 0.1335], ["Si", 0.875, 0.875, 0.1335], ["Si", 0.9971, 0.0026, 0.0881], ["Si", 0.2499, 0.2484, 0.0888], ["Si", 0.0041, 0.4967, 0.0868], ["Si", 0.2514, 0.7456, 0.0883], ["Si", 0.5037, 0.9998, 0.0879], ["Si", 0.7533, 0.2485, 0.0871], ["Si", 0.4977, 0.5067, 0.09], ["Si", 0.7469, 0.7524, 0.0899], ["Si", 0.1354, 0.3727, 0.0397], ["Si", 0.3751, 0.123, 0.0444], ["Si", 0.1158, 0.8634, 0.0467], ["Si", 0.3833, 0.6321, 0.0408], ["Si", 0.6258, 0.3841, 0.0479], ["Si", 0.8785, 0.1274, 0.0384], ["Si", 0.6348, 0.8831, 0.0421], ["Si", 0.868, 0.6227, 0.0471], ["Si", 0.034, 0.2253, 0.9944], ["Si", 0.2315, 0.9993, 0.0064], ["Si", 0.9705, 0.7572, 0.0016], ["Si", 0.2892, 0.4783, 0.9978], ["Si", 0.4956, 0.2679, 0.0056], ["Si", 0.78, 0.9781, 0.993], ["Si", 0.5299, 0.746, 0.9969], ["Si", 0.7249, 0.5254, 0.001], ["Sc", 0.1462, 0.1243, 0.9164], ["O", 0.7658, 0.4797, 0.9529], ["O", 0.4972, 0.3491, 0.5634], ["Al", 0.6099, 0.3827, 0.7658], ["Al", 0.0235, 0.8017, 0.719], ["O", 0.4828, 0.4696, 0.488], ["Al", 0.6767, 0.5502, 0.6814], ["Al", 0.0876, 0.75, 0.8477], ["O", 0.2609, 0.5046, 0.7161], ["Al", 0.4287, 0.0953, 0.6738], ["O", 0.4876, 0.8969, 0.5783], ["Al", 0.5792, 0.2591, 0.604], ["O", 0.0394, 0.2907, 0.7443], ["O", 0.1082, 0.5217, 0.6383], ["Al", 0.5869, 0.7401, 0.7928], ["Al", 0.4882, 0.6121, 0.6251], ["O", 0.9705, 0.9947, 0.5017], ["O", 0.5234, 0.5034, 0.671], ["Al", 0.3533, 0.2927, 0.5392], ["O", 0.1594, 0.7542, 0.901], ["O", 0.1299, 0.1329, 0.4631], ["O", 0.6851, 0.7016, 0.8925], ["O", 0.7291, 0.2895, 0.7899], ["Al", 0.5459, 0.8246, 0.8933], ["O", 0.5375, 0.9891, 0.6936], ["Sc", 0.8163, 0.7474, 0.6396], ["O", 0.497, 0.229, 0.6512], ["O", 0.1342, 0.1061, 0.9877], ["Al", 0.3511, 0.8599, 0.6188], ["Al", 0.7976, 0.3047, 0.8444], ["Al", 0.9442, 0.5064, 0.8458], ["O", 0.8822, 0.8685, 0.9828], ["O", 0.8024, 0.301, 0.4807], ["O", 0.8301, 0.9023, 0.8437], ["Al", 0.6327, 0.1408, 0.9219], ["Al", 0.2171, 0.0215, 0.8234], ["O", 0.613, 0.1077, 0.5798], ["O", 0.1225, 0.6177, 0.4561], ["Sc", 0.3848, 0.383, 0.6849], ["O", 0.0885, 0.0752, 0.6831], ["O", 0.7205, 0.4706, 0.5414], ["O", 0.267, 0.9381, 0.9596], ["Sc", 0.1212, 0.4657, 0.7562], ["Sc", 0.2279, 0.167, 0.611], ["Al", 0.983, 0.5961, 0.5489], ["Al", 0.7704, 0.5211, 0.595], ["O", 0.2842, 0.2396, 0.9079], ["O", 0.0402, 0.6394, 0.7149], ["O", 0.2311, 0.3608, 0.7985], ["O", 0.1996, 0.6811, 0.8156], ["O", 0.7892, 0.7903, 0.4857], ["O", 0.8348, 0.1602, 0.7112], ["O", 0.9609, 0.327, 0.8337], ["Sc", 0.846, 0.6257, 0.7522], ["O", 0.236, 0.3411, 0.5749], ["O", 0.7144, 0.7097, 0.6969], ["O", 0.9221, 0.8253, 0.7624], ["O", 0.3336, 0.9113, 0.7994], ["Al", 0.4196, 0.3654, 0.9143], ["Al", 0.4066, 0.1228, 0.8772], ["O", 0.4014, 0.3745, 0.9761], ["Al", 0.897, 0.8528, 0.5193], ["Al", 0.0868, 0.9375, 0.6453], ["Al", 0.9432, 0.9384, 0.8039], ["O", 0.8372, 0.5295, 0.6581], ["O", 0.1208, 0.163, 0.8502], ["O", 0.3329, 0.447, 0.8731], ["Al", 0.1175, 0.6084, 0.926], ["O", 0.8635, 0.6634, 0.5813], ["Al", 0.3847, 0.2981, 0.7919], ["O", 0.4584, 0.7617, 0.6515], ["O", 0.5075, 0.4035, 0.8115], ["O", 0.8419, 0.0932, 0.6185], ["O", 0.0824, 0.9089, 0.8327], ["Sc", 0.4473, 0.7787, 0.5309], ["Al", 0.9839, 0.2013, 0.6987], ["Al", 0.9404, 0.0653, 0.5659], ["O", 0.2787, 0.005, 0.8805], ["O", 0.3326, 0.0198, 0.6349], ["O", 0.5412, 0.0137, 0.891], ["O", 0.025, 0.2484, 0.9416], ["O", 0.6574, 0.6105, 0.6219], ["O", 0.9003, 0.0972, 0.796], ["Al", 0.2153, 0.4881, 0.5961], ["O", 0.6282, 0.1343, 0.4609], ["Al", 0.5858, 0.8326, 0.6854], ["Al", 0.7728, 0.1491, 0.7617], ["O", 0.4907, 0.9688, 0.4975], ["O", 0.7357, 0.181, 0.8749], ["Al", 0.8581, 0.3711, 0.527], ["O", 0.9625, 0.8443, 0.6654], ["Al", 0.5586, 0.4844, 0.5372], ["O", 0.295, 0.7961, 0.5674], ["O", 0.0244, 0.7548, 0.5276], ["O", 0.7333, 0.6774, 0.8008], ["Al", 0.9688, 0.4548, 0.6402], ["Al", 0.8529, 0.2492, 0.6121], ["Al", 0.4603, 0.5171, 0.8481], ["O", 0.3027, 0.2948, 0.4862], ["O", 0.9569, 0.4945, 0.4999], ["O", 0.4939, 0.6184, 0.5621], ["O", 0.9078, 0.2276, 0.5561], ["O", 0.939, 0.68, 0.855], ["O", 0.0721, 0.5027, 0.8836], ["O", 0.4619, 0.6491, 0.8129], ["O", 0.2614, 0.2657, 0.661], ["O", 0.6472, 0.0572, 0.7799], ["O", 0.1639, 0.8711, 0.7233], ["Al", 0.4845, 0.0385, 0.5518], ["Al", 0.6945, 0.5375, 0.906], ["O", 0.5405, 0.4912, 0.8985], ["O", 0.1482, 0.5815, 0.5552], ["Al", 0.3374, 0.7593, 0.8211], ["O", 0.7325, 0.026, 0.9462], ["O", 0.5001, 0.8067, 0.9495], ["O", 0.508, 0.2385, 0.8971], ["O", 0.3799, 0.1534, 0.82], ["O", 0.7882, 0.4634, 0.8636], ["O", 0.8304, 0.9351, 0.5629], ["Al", 0.0364, 0.2048, 0.7981], ["O", 0.3907, 0.7841, 0.8772], ["O", 0.9628, 0.53, 0.788], ["O", 0.6238, 0.6314, 0.9877], ["O", 0.5397, 0.8113, 0.745], ["O", 0.3628, 0.1401, 0.5576], ["Al", 0.1837, 0.7298, 0.535], ["O", 0.7194, 0.3391, 0.6131], ["O", 0.4724, 0.3112, 0.7412], ["O", 0.2001, 0.8159, 0.6416], ["O", 0.3318, 0.5542, 0.6273], ["O", 0.2371, 0.5336, 0.9528], ["O", 0.9668, 0.297, 0.6506], ["O", 0.1388, 0.0835, 0.776], ["O", 0.6902, 0.879, 0.6388], ["O", 0.6139, 0.6427, 0.4585], ["O", 0.587, 0.201, 0.9729], ["Al", 0.2839, 0.8585, 0.911], ["Al", 0.7213, 0.9967, 0.6026], ["Sc", 0.477, 0.9867, 0.7592], ["Sc", 0.6868, 0.0182, 0.842], ["Sc", 0.2066, 0.6427, 0.6759], ["O", 0.3443, 0.0814, 0.724], ["O", 0.5952, 0.8509, 0.8356], ["O", 0.0782, 0.0314, 0.5957], ["O", 0.698, 0.4917, 0.7363], ["Al", 0.7899, 0.7468, 0.8504], ["O", 0.0152, 0.6664, 0.9636], ["Al", 0.1929, 0.0274, 0.7262], ["O", 0.9258, 0.4486, 0.5815], ["O", 0.2863, 0.7504, 0.4892], ["Sc", 0.1749, 0.3531, 0.8639]]}, "definitions": "The barrier for holes is the channel's valence edge less the insulator's, and that for electrons is the insulator's conduction edge less the channel's. By our own rule, the glass's valence edge passes over one filled level for every 20 anions, which in oxides usually puts it 0.2 to 0.7 eV under the highest, and with nitrogen can put it further. Its conduction edge passes over up to as many empty levels that are spread over fewer than ten atoms.", "run_times": ["r²SCAN and HSE06 on the channel's crystal in our DFT code (8 atoms): 26 s on 16 vCPUs (Intel Xeon).", "melt, quench and vibrations of the glass with PET-MAD, 6 runs (125 atoms): 2,991 to 3,122 s each on 4 vCPUs (AMD EPYC).", "r²SCAN relaxation of the glass in our DFT code, 6 runs (125 atoms): 108 to 453 s each on 16 vCPUs (AMD EPYC, Intel Xeon).", "levels of the glass in our DFT code, once with HSE06 and twice with dielectric-dependent PBE0, 6 runs (125 atoms): 178 to 411 s each on 16 vCPUs (AMD EPYC, Intel Xeon).", "melt and quench of the insulator on the channel with PET-MAD, 10 runs (239 atoms): 717 to 1,702 s each on 16 vCPUs (AMD EPYC, Intel Xeon).", "r²SCAN relaxation of the stack in our DFT code, 10 runs (239 atoms): 84 to 272 s each on 16 vCPUs (AMD EPYC, Intel Xeon)."]}